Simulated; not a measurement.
{"formula": "ZrCu2Zn3", "space_group": "P6/mmm", "property": "plasma frequency and Fermi velocity", "method": {"name": "r²SCAN", "program": "The DFT code and BoltzTraP2 26.3.1", "known_error": "In our tests on 28 metals, its plasma frequencies missed the measured ones by 13% in the median and were mostly too high, most of all in the magnets Fe and FeSn, at 1.7 and 2.6 times the measured."}, "notes": ["BoltzTraP2 interpolated the bands from 189 irreducible k-points. The sums over the Fermi surface are at 300 K, without spin–orbit coupling. The plasma frequency is Drude's, unscreened. All electrons are taken to have one mean free path λ, which isn't calculated. Correlations that make electrons heavier are left out."], "values": {"plasma_frequency_eV": 4.54, "rms_fermi_velocity_1e5_m_per_s": 6.18, "resistivity_times_mean_free_path_1e-16_ohm_m2": 15.4, "lowest_plasma_frequency_eV": 3.98, "highest_plasma_frequency_eV": 5.48, "resistivity_times_mean_free_path_along_best_axis_1e-16_ohm_m2": 11.1, "resistivity_times_mean_free_path_along_worst_axis_1e-16_ohm_m2": 19.0}, "structure": {"cell": {"a": 4.949, "c": 4.101}, "sites": [["Zr", "1a", 0, 0, 0], ["Cu", "2c", "1/3", "2/3", 0], ["Zn", "3g", 0.5, 0, 0.5]], "relaxed_in": "r²SCAN", "starting_structure": "a calculated one from the Alexandria database"}, "ground_state": {"method": "r²SCAN", "program": "dft", "energy_above_hull_meV_per_atom": 2, "magnetic_order": "none"}, "notes_on_the_results": {"notes": ["The plasma frequency is 3.98 eV in the ab plane and 5.48 along c, with a root mean square of 4.54. On their own k-mesh, these sums have 0.30 states per eV and atom at the Fermi level.", "The resistivity times λ is 19.0 × 10⁻¹⁶ Ω m² in the ab plane and 11.1 along c, with a harmonic mean of 15.4."]}, "run_times": {"this_property": ["r²SCAN single point with band energies, 3 runs (6 atoms, 640 k-points): from 11 s (bands at 84 k-points) to 21 s (bands at 320 k-points) on 4 vCPUs (AMD EPYC), summing to 44 s.", "BoltzTraP2, band interpolation and Boltzmann transport, 2 runs (6 atoms, 5 bands): 6 s (84 irreducible k-points) and 8 s (189 irreducible k-points) on 4 vCPUs (AMD EPYC).", "Together these used 3.9 vCPU-minutes."]}}